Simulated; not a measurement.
{"material": "amorphous Hf₀.₇Ge₀.₃O₂ on GaN", "family": "amorphous insulators on GaN and silicon carbide", "design": {"channel": "GaN", "host": "Hf", "guest": "Ge", "share": 0.3, "nitrogen": 0}, "what": "one periodic stack of amorphous Hf₀.₇Ge₀.₃O₂ and GaN(0001), with two interfaces", "formula": "Ga120Hf26Ge11H18N120O83", "method": "Quenched from the melt with the learned potential PET-MAD, and partly relaxed in r²SCAN with the channel's inner planes held. The barriers use this stack's line-up, HSE06 edges for the channel, and dielectric-dependent PBE0 edges for the vibrating glass. The channel is two mirrored halves, whose backs are capped with hydrogen and face each other across a gap.", "check_against_measurements": {"summary": "Barriers for holes were compared with 18 photoemission values from three groups, mostly of simple oxides on GaN. A change of insulator within one group's values was 0.63 eV off, against 1.03 eV for predicting no change, but among the metal oxides alone it was hardly better than predicting no change. Barriers for electrons failed the same check (1.6 eV off, no better than no change), and oxynitrides, the interface's own dipole and the other properties are unchecked.", "properties": {"barrier for holes": {"bar": "missed, with an error in a change of 0.63 eV, where 0.5 was allowed and predicting no change gives 1.03", "least_change_taken_as_resolved": "0.65 eV"}}, "failed": {"barrier for electrons": "an error in a change of 1.63 eV, against a bar of 0.50 and 1.60 for predicting no change"}}, "known_limit": "Against 12 measured cases on GaN and SiC, ten of this method's conduction edges were within about 0.8 eV, as often high as low. MgO's was about 3 eV too low, and that of an oxide of Al and Ti 1.5 eV too high. So a change in the barrier for electrons between insulators was no better than predicting none.", "caveats": ["By our own rule, a cell is partly crystallised if its cations' strongest Bragg peak is over half a perfect crystal's. Glassy ones have 0.15 to 0.4 of it, and some lie between.", "The hybrid's gaps of these glasses can miss those of real films by about 2 eV either way. Silica's is 9.9 eV against a measured 8.9 (Afanas'ev and Stesmans, 2000), and MgO's barriers on GaN are 2.3 eV for holes and 0.1 for electrons, against a measured 1.2 and 2.8 (Supardan and colleagues, 2019)."], "against_photoemission": "This very pair wasn't compared. In the check's HfO₂ on GaN, the barrier for holes is 0.31 eV above the median of 2 series of measurements (whose values span 1.3 eV). This design may miss by another amount.", "quench_ps": 13.8, "partly_crystallised": false, "strongest_bragg_peak_of_the_cations": 0.31, "barriers_ev": {"electrons": 1.858, "holes": 1.047}, "r2scan_gap_at_one_k_point_ev": 2.361, "largest_force_left_ev_angstrom": 0.108, "structure_from_learned_potential": {"lattice_angstrom": [[9.567, 5.524, 0.0], [-9.567, 5.524, 0.0], [0.0, 0.0, 44.823]], "sites_fractional": [["Ga", 0.0025, 0.5069, 0.6254], ["Ga", 0.1649, 0.8411, 0.6251], ["Ga", 0.9947, 0.0019, 0.6242], ["Ga", 0.1694, 0.3373, 0.6267], ["Ga", 0.3316, 0.6672, 0.6266], ["Ga", 0.3338, 0.1711, 0.6208], ["Ga", 0.5001, 0.5044, 0.6264], ["Ga", 0.6658, 0.8367, 0.6263], ["Ga", 0.4914, 0.9962, 0.6256], ["Ga", 0.6688, 0.3345, 0.6268], ["Ga", 0.831, 0.6651, 0.6267], ["Ga", 0.8388, 0.173, 0.625], ["N", 0.1678, 0.6745, 0.6121], ["N", 0.3313, 0.0021, 0.6096], ["N", 0.163, 0.1689, 0.6111], ["N", 0.3346, 0.5031, 0.6114], ["N", 0.4976, 0.8334, 0.612], ["N", 0.5071, 0.3404, 0.6114], ["N", 0.6675, 0.6698, 0.6124], ["N", 0.8296, 0.0024, 0.6103], ["N", 0.6635, 0.166, 0.6137], ["N", 0.8321, 0.4989, 0.6121], ["N", 0.9944, 0.8326, 0.6116], ["N", 0.0055, 0.342, 0.6115], ["Ga", 0.1674, 0.6679, 0.5682], ["Ga", 0.3331, 0.9993, 0.5669], ["Ga", 0.1652, 0.1672, 0.5675], ["Ga", 0.3336, 0.5005, 0.5682], ["Ga", 0.4997, 0.8329, 0.5683], ["Ga", 0.5023, 0.3356, 0.5677], ["Ga", 0.6669, 0.6673, 0.5685], ["Ga", 0.8323, 0.9997, 0.5675], ["Ga", 0.666, 0.1665, 0.5686], ["Ga", 0.8331, 0.4999, 0.5681], ["Ga", 0.999, 0.8328, 0.568], ["Ga", 0.0014, 0.3348, 0.568], ["N", 0.0, 0.5, 0.5537], ["N", 0.1667, 0.8333, 0.5537], ["N", 0.0, 0.0, 0.5537], ["N", 0.1667, 0.3333, 0.5537], ["N", 0.3333, 0.6667, 0.5537], ["N", 0.3333, 0.1667, 0.5537], ["N", 0.5, 0.5, 0.5537], ["N", 0.6667, 0.8333, 0.5537], ["N", 0.5, 0.0, 0.5537], ["N", 0.6667, 0.3333, 0.5537], ["N", 0.8333, 0.6667, 0.5537], ["N", 0.8333, 0.1667, 0.5537], ["Ga", 0.0, 0.5, 0.5101], ["Ga", 0.1667, 0.8333, 0.5101], ["Ga", 0.0, 0.0, 0.5101], ["Ga", 0.1667, 0.3333, 0.5101], ["Ga", 0.3333, 0.6667, 0.5101], ["Ga", 0.3333, 0.1667, 0.5101], ["Ga", 0.5, 0.5, 0.5101], ["Ga", 0.6667, 0.8333, 0.5101], ["Ga", 0.5, 0.0, 0.5101], ["Ga", 0.6667, 0.3333, 0.5101], ["Ga", 0.8333, 0.6667, 0.5101], ["Ga", 0.8333, 0.1667, 0.5101], ["N", 0.1667, 0.6667, 0.4958], ["N", 0.3333, 1.0, 0.4958], ["N", 0.1667, 0.1667, 0.4958], ["N", 0.3333, 0.5, 0.4958], ["N", 0.5, 0.8333, 0.4958], ["N", 0.5, 0.3333, 0.4958], ["N", 0.6667, 0.6667, 0.4958], ["N", 0.8333, 1.0, 0.4958], ["N", 0.6667, 0.1667, 0.4958], ["N", 0.8333, 0.5, 0.4958], ["N", 0.0, 0.8333, 0.4958], ["N", 1.0, 0.3333, 0.4958], ["Ga", 0.1667, 0.6667, 0.4521], ["Ga", 0.3333, 1.0, 0.4521], ["Ga", 0.1667, 0.1667, 0.4521], ["Ga", 0.3333, 0.5, 0.4521], ["Ga", 0.5, 0.8333, 0.4521], ["Ga", 0.5, 0.3333, 0.4521], ["Ga", 0.6667, 0.6667, 0.4521], ["Ga", 0.8333, 1.0, 0.4521], ["Ga", 0.6667, 0.1667, 0.4521], ["Ga", 0.8333, 0.5, 0.4521], ["Ga", 0.0, 0.8333, 0.4521], ["Ga", 1.0, 0.3333, 0.4521], ["N", 0.0, 0.5, 0.4379], ["N", 0.1667, 0.8333, 0.4379], ["N", 0.0, 0.0, 0.4379], ["N", 0.1667, 0.3333, 0.4379], ["N", 0.3333, 0.6667, 0.4379], ["N", 0.3333, 0.1667, 0.4379], ["N", 0.5, 0.5, 0.4379], ["N", 0.6667, 0.8333, 0.4379], ["N", 0.5, 0.0, 0.4379], ["N", 0.6667, 0.3333, 0.4379], ["N", 0.8333, 0.6667, 0.4379], ["N", 0.8333, 0.1667, 0.4379], ["Ga", 0.0, 0.5, 0.3942], ["Ga", 0.1667, 0.8333, 0.3942], ["Ga", 0.0, 0.0, 0.3942], ["Ga", 0.1667, 0.3333, 0.3942], ["Ga", 0.3333, 0.6667, 0.3942], ["Ga", 0.3333, 0.1667, 0.3942], ["Ga", 0.5, 0.5, 0.3942], ["Ga", 0.6667, 0.8333, 0.3942], ["Ga", 0.5, 0.0, 0.3942], ["Ga", 0.6667, 0.3333, 0.3942], ["Ga", 0.8333, 0.6667, 0.3942], ["Ga", 0.8333, 0.1667, 0.3942], ["N", 0.1667, 0.6667, 0.3799], ["N", 0.3333, 1.0, 0.3799], ["N", 0.1667, 0.1667, 0.3799], ["N", 0.3333, 0.5, 0.3799], ["N", 0.5, 0.8333, 0.3799], ["N", 0.5, 0.3333, 0.3799], ["N", 0.6667, 0.6667, 0.3799], ["N", 0.8333, 1.0, 0.3799], ["N", 0.6667, 0.1667, 0.3799], ["N", 0.8333, 0.5, 0.3799], ["N", 0.0, 0.8333, 0.3799], ["N", 1.0, 0.3333, 0.3799], ["H", 0.3333, 1.0, 0.3572], ["H", 0.1667, 0.1667, 0.3572], ["H", 0.3333, 0.5, 0.3572], ["H", 0.5, 0.8333, 0.3572], ["H", 0.6667, 0.6667, 0.3572], ["H", 0.6667, 0.1667, 0.3572], ["H", 0.8333, 0.5, 0.3572], ["H", 0.0, 0.8333, 0.3572], ["H", 1.0, 0.3333, 0.3572], ["Ga", 0.9992, 0.4973, 0.0003], ["Ga", 0.1714, 0.8312, 0.9983], ["Ga", 0.0031, 1.0, 0.0007], ["Ga", 0.1678, 0.3327, 0.0024], ["Ga", 0.3354, 0.6632, 0.001], ["Ga", 0.3365, 0.1629, 0.0008], ["Ga", 0.5045, 0.498, 0.9995], ["Ga", 0.6683, 0.8289, 0.0003], ["Ga", 0.4993, 0.9932, 0.9983], ["Ga", 0.667, 0.3286, 0.0011], ["Ga", 0.8331, 0.6615, 0.0009], ["Ga", 0.8344, 0.1633, 0.0001], ["N", 0.1686, 0.665, 0.0139], ["N", 0.3349, 0.9957, 0.0145], ["N", 0.1699, 0.1669, 0.0147], ["N", 0.3362, 0.497, 0.0139], ["N", 0.5015, 0.8287, 0.0144], ["N", 0.5004, 0.3313, 0.0146], ["N", 0.6681, 0.6627, 0.0153], ["N", 0.8355, 0.9971, 0.0144], ["N", 0.6663, 0.1597, 0.0136], ["N", 0.8328, 0.4965, 0.0154], ["N", 0.003, 0.8315, 0.0126], ["N", 0.0007, 0.331, 0.0148], ["Ga", 0.1668, 0.6669, 0.0576], ["Ga", 0.3338, 0.999, 0.0577], ["Ga", 0.1675, 0.1667, 0.0583], ["Ga", 0.3345, 0.5, 0.0581], ["Ga", 0.5005, 0.8333, 0.0578], ["Ga", 0.5002, 0.3335, 0.0579], ["Ga", 0.6668, 0.6661, 0.0581], ["Ga", 0.8334, 0.9995, 0.0579], ["Ga", 0.6662, 0.1652, 0.0575], ["Ga", 0.8331, 0.4996, 0.0583], ["Ga", 0.0008, 0.833, 0.0573], ["Ga", 0.9996, 0.3332, 0.0582], ["N", 0.0, 0.5, 0.0722], ["N", 0.1667, 0.8333, 0.0722], ["N", 0.0, 0.0, 0.0722], ["N", 0.1667, 0.3333, 0.0722], ["N", 0.3333, 0.6667, 0.0722], ["N", 0.3333, 0.1667, 0.0722], ["N", 0.5, 0.5, 0.0722], ["N", 0.6667, 0.8333, 0.0722], ["N", 0.5, 0.0, 0.0722], ["N", 0.6667, 0.3333, 0.0722], ["N", 0.8333, 0.6667, 0.0722], ["N", 0.8333, 0.1667, 0.0722], ["Ga", 0.0, 0.5, 0.1159], ["Ga", 0.1667, 0.8333, 0.1159], ["Ga", 0.0, 0.0, 0.1159], ["Ga", 0.1667, 0.3333, 0.1159], ["Ga", 0.3333, 0.6667, 0.1159], ["Ga", 0.3333, 0.1667, 0.1159], ["Ga", 0.5, 0.5, 0.1159], ["Ga", 0.6667, 0.8333, 0.1159], ["Ga", 0.5, 0.0, 0.1159], ["Ga", 0.6667, 0.3333, 0.1159], ["Ga", 0.8333, 0.6667, 0.1159], ["Ga", 0.8333, 0.1667, 0.1159], ["N", 0.1667, 0.6667, 0.1302], ["N", 0.3333, 1.0, 0.1302], ["N", 0.1667, 0.1667, 0.1302], ["N", 0.3333, 0.5, 0.1302], ["N", 0.5, 0.8333, 0.1302], ["N", 0.5, 0.3333, 0.1302], ["N", 0.6667, 0.6667, 0.1302], ["N", 0.8333, 1.0, 0.1302], ["N", 0.6667, 0.1667, 0.1302], ["N", 0.8333, 0.5, 0.1302], ["N", 0.0, 0.8333, 0.1302], ["N", 1.0, 0.3333, 0.1302], ["Ga", 0.1667, 0.6667, 0.1738], ["Ga", 0.3333, 1.0, 0.1738], ["Ga", 0.1667, 0.1667, 0.1738], ["Ga", 0.3333, 0.5, 0.1738], ["Ga", 0.5, 0.8333, 0.1738], ["Ga", 0.5, 0.3333, 0.1738], ["Ga", 0.6667, 0.6667, 0.1738], ["Ga", 0.8333, 1.0, 0.1738], ["Ga", 0.6667, 0.1667, 0.1738], ["Ga", 0.8333, 0.5, 0.1738], ["Ga", 0.0, 0.8333, 0.1738], ["Ga", 1.0, 0.3333, 0.1738], ["N", 0.0, 0.5, 0.1881], ["N", 0.1667, 0.8333, 0.1881], ["N", 0.0, 0.0, 0.1881], ["N", 0.1667, 0.3333, 0.1881], ["N", 0.3333, 0.6667, 0.1881], ["N", 0.3333, 0.1667, 0.1881], ["N", 0.5, 0.5, 0.1881], ["N", 0.6667, 0.8333, 0.1881], ["N", 0.5, 0.0, 0.1881], ["N", 0.6667, 0.3333, 0.1881], ["N", 0.8333, 0.6667, 0.1881], ["N", 0.8333, 0.1667, 0.1881], ["Ga", 0.0, 0.5, 0.2318], ["Ga", 0.1667, 0.8333, 0.2318], ["Ga", 0.0, 0.0, 0.2318], ["Ga", 0.1667, 0.3333, 0.2318], ["Ga", 0.3333, 0.6667, 0.2318], ["Ga", 0.3333, 0.1667, 0.2318], ["Ga", 0.5, 0.5, 0.2318], ["Ga", 0.6667, 0.8333, 0.2318], ["Ga", 0.5, 0.0, 0.2318], ["Ga", 0.6667, 0.3333, 0.2318], ["Ga", 0.8333, 0.6667, 0.2318], ["Ga", 0.8333, 0.1667, 0.2318], ["N", 0.1667, 0.6667, 0.2461], ["N", 0.3333, 1.0, 0.2461], ["N", 0.1667, 0.1667, 0.2461], ["N", 0.3333, 0.5, 0.2461], ["N", 0.5, 0.8333, 0.2461], ["N", 0.5, 0.3333, 0.2461], ["N", 0.6667, 0.6667, 0.2461], ["N", 0.8333, 1.0, 0.2461], ["N", 0.6667, 0.1667, 0.2461], ["N", 0.8333, 0.5, 0.2461], ["N", 0.0, 0.8333, 0.2461], ["N", 1.0, 0.3333, 0.2461], ["H", 0.3333, 1.0, 0.2688], ["H", 0.1667, 0.1667, 0.2688], ["H", 0.3333, 0.5, 0.2688], ["H", 0.5, 0.8333, 0.2688], ["H", 0.6667, 0.6667, 0.2688], ["H", 0.6667, 0.1667, 0.2688], ["H", 0.8333, 0.5, 0.2688], ["H", 0.0, 0.8333, 0.2688], ["H", 1.0, 0.3333, 0.2688], ["O", 0.9622, 0.992, 0.6651], ["O", 0.7862, 0.9057, 0.7617], ["O", 0.3324, 0.4537, 0.9062], ["O", 0.9603, 0.4437, 0.7182], ["O", 0.8549, 0.1573, 0.9592], ["O", 0.7133, 0.7052, 0.9071], ["Ge", 0.635, 0.2069, 0.7033], ["O", 0.8443, 0.3377, 0.906], ["O", 0.8761, 0.3332, 0.8054], ["O", 0.0439, 0.0443, 0.9591], ["Ge", 0.8932, 0.0884, 0.8745], ["O", 0.0612, 0.1395, 0.851], ["Hf", 0.6093, 0.425, 0.7586], ["O", 0.8442, 0.9132, 0.8619], ["O", 0.7259, 0.0525, 0.8881], ["Hf", 0.9686, 0.9462, 0.8233], ["Ge", 0.328, 0.0317, 0.6844], ["O", 0.4639, 0.1667, 0.7064], ["Ge", 0.6969, 0.1956, 0.8867], ["Hf", 0.3682, 0.6154, 0.872], ["Hf", 0.8296, 0.4842, 0.9345], ["O", 0.5613, 0.2379, 0.7945], ["O", 0.4059, 0.6104, 0.7769], ["O", 0.658, 0.6324, 0.7548], ["O", 0.0514, 0.8427, 0.8482], ["O", 0.1583, 0.8951, 0.6649], ["O", 0.3124, 0.6547, 0.6676], ["O", 0.3431, 0.0267, 0.7639], ["O", 0.5431, 0.721, 0.7157], ["Hf", 0.158, 0.493, 0.6957], ["O", 0.0187, 0.9106, 0.9074], ["O", 0.1873, 0.8418, 0.9565], ["O", 0.0121, 0.5328, 0.6672], ["O", 0.0226, 0.178, 0.9056], ["O", 0.2656, 0.6472, 0.7216], ["O", 0.916, 0.2533, 0.8583], ["Hf", 0.3483, 0.8178, 0.9308], ["Hf", 0.7699, 0.4224, 0.8252], ["Hf", 0.3173, 0.7119, 0.8043], ["O", 0.8381, 0.821, 0.7131], ["O", 0.3422, 0.152, 0.9602], ["O", 0.2006, 0.7374, 0.7741], ["Ge", 0.8865, 0.098, 0.7631], ["O", 0.9487, 0.6138, 0.9004], ["Hf", 0.0417, 0.3032, 0.8198], ["O", 0.1778, 0.4967, 0.8017], ["O", 0.7589, 0.5924, 0.8519], ["O", 0.6633, 0.8421, 0.6675], ["Hf", 0.1862, 0.9947, 0.9306], ["Hf", 0.8702, 0.773, 0.7594], ["O", 0.2925, 0.1071, 0.8424], ["Ge", 0.2208, 0.866, 0.7491], ["O", 0.3535, 0.1831, 0.661], ["Hf", 0.257, 0.4109, 0.7686], ["O", 0.5308, 0.8621, 0.7971], ["O", 0.6711, 0.266, 0.8537], ["Ge", 0.6507, 0.6288, 0.8294], ["Ge", 0.6667, 0.6632, 0.9438], ["O", 0.6535, 0.0611, 0.7008], ["O", 0.5961, 0.4709, 0.8084], ["Hf", 0.0363, 0.9174, 0.6962], ["Hf", 0.5119, 0.0334, 0.7821], ["O", 0.6777, 0.8103, 0.9603], ["Hf", 0.2403, 0.2703, 0.8754], ["Hf", 0.3963, 0.2735, 0.8138], ["Hf", 0.5746, 0.7789, 0.7603], ["O", 0.9568, 0.5232, 0.8447], ["Hf", 0.884, 0.7447, 0.8846], ["O", 0.3001, 0.1811, 0.9063], ["O", 0.2769, 0.9108, 0.8999], ["O", 0.0271, 0.9072, 0.7848], ["O", 0.1739, 0.5669, 0.91], ["O", 0.1731, 0.4228, 0.8606], ["O", 0.9367, 0.1003, 0.725], ["O", 0.2909, 0.8883, 0.7116], ["O", 0.2764, 0.7092, 0.8495], ["O", 0.5014, 0.498, 0.6676], ["O", 0.7836, 0.765, 0.8077], ["Ge", 0.2462, 0.4933, 0.9345], ["O", 0.6849, 0.3, 0.7373], ["O", 0.2077, 0.0944, 0.706], ["O", 0.8084, 0.6402, 0.9591], ["O", 0.977, 0.4933, 0.9607], ["O", 0.6602, 0.3249, 0.9604], ["O", 0.2407, 0.389, 0.7225], ["O", 0.0505, 0.8125, 0.7344], ["O", 0.2029, 0.3583, 0.6676], ["O", 0.4934, 0.8975, 0.7442], ["O", 0.8765, 0.1865, 0.6644], ["O", 0.8223, 0.6345, 0.6681], ["Hf", 0.869, 0.3573, 0.7609], ["O", 0.4453, 0.7606, 0.9021], ["Hf", 0.2559, 0.9168, 0.8534], ["Hf", 0.3415, 0.3198, 0.6937], ["O", 0.404, 0.377, 0.8512], ["O", 0.5207, 0.6592, 0.8426], ["O", 0.0255, 0.2965, 0.766], ["O", 0.4313, 0.9618, 0.6655], ["O", 0.7917, 0.5611, 0.7201], ["Hf", 0.4274, 0.8106, 0.7007], ["Ge", 0.8668, 0.5069, 0.6911], ["Ge", 0.9999, 0.1653, 0.9443], ["O", 0.6506, 0.4402, 0.9114], ["O", 0.5467, 0.1458, 0.9077], ["O", 0.3203, 0.64, 0.9586], ["O", 0.4774, 0.9485, 0.9588], ["O", 0.8131, 0.4992, 0.7782], ["O", 0.5197, 0.4316, 0.7178], ["Hf", 0.5034, 0.2742, 0.9291], ["O", 0.153, 0.3368, 0.9571], ["O", 0.2137, 0.2795, 0.8045], ["O", 0.3694, 0.9315, 0.8171], ["O", 0.4029, 0.3432, 0.7692], ["Hf", 0.0112, 0.4615, 0.8791], ["Hf", 0.6546, 0.6277, 0.6999], ["Hf", 0.8129, 0.0237, 0.6891], ["O", 0.5148, 0.5086, 0.9576], ["O", 0.9297, 0.0935, 0.802], ["O", 0.7189, 0.3424, 0.6742], ["O", 0.7467, 0.1372, 0.7644]]}, "structure_after_r2scan": {"lattice_angstrom": [[9.567, 5.524, 0.0], [-9.567, 5.524, 0.0], [0.0, 0.0, 44.823]], "sites_fractional": [["Ga", 0.0014, 0.5062, 0.6252], ["Ga", 0.1662, 0.8413, 0.6236], ["Ga", 0.9946, 0.0024, 0.6247], ["Ga", 0.1686, 0.3369, 0.6266], ["Ga", 0.3297, 0.6658, 0.6269], ["Ga", 0.3336, 0.1713, 0.621], ["Ga", 0.5009, 0.5047, 0.6265], ["Ga", 0.6659, 0.8356, 0.6272], ["Ga", 0.4907, 0.9959, 0.6268], ["Ga", 0.6679, 0.3349, 0.6275], ["Ga", 0.8371, 0.67, 0.6264], ["Ga", 0.8389, 0.1729, 0.6254], ["N", 0.1671, 0.6732, 0.6116], ["N", 0.3339, 0.0039, 0.6094], ["N", 0.1626, 0.169, 0.6111], ["N", 0.3347, 0.5032, 0.6115], ["N", 0.4971, 0.8331, 0.6127], ["N", 0.5067, 0.3406, 0.6114], ["N", 0.6699, 0.6703, 0.6127], ["N", 0.8286, 0.0018, 0.6106], ["N", 0.6633, 0.166, 0.6142], ["N", 0.8313, 0.5, 0.6123], ["N", 0.9967, 0.836, 0.6106], ["N", 0.005, 0.3418, 0.6114], ["Ga", 0.1673, 0.6674, 0.5681], ["Ga", 0.3338, 0.9999, 0.5669], ["Ga", 0.165, 0.167, 0.5676], ["Ga", 0.3336, 0.5005, 0.5683], ["Ga", 0.4997, 0.8331, 0.5688], ["Ga", 0.5025, 0.3358, 0.5679], ["Ga", 0.6673, 0.6676, 0.5688], ["Ga", 0.8321, 0.9996, 0.5679], ["Ga", 0.6658, 0.1664, 0.569], ["Ga", 0.8328, 0.5, 0.5683], ["Ga", 0.999, 0.8335, 0.5676], ["Ga", 0.0014, 0.3346, 0.5681], ["N", 0.0, 0.5, 0.5537], ["N", 0.1667, 0.8333, 0.5537], ["N", 0.0, 0.0, 0.5537], ["N", 0.1667, 0.3333, 0.5537], ["N", 0.3333, 0.6667, 0.5537], ["N", 0.3333, 0.1667, 0.5537], ["N", 0.5, 0.5, 0.5537], ["N", 0.6667, 0.8333, 0.5537], ["N", 0.5, 0.0, 0.5537], ["N", 0.6667, 0.3333, 0.5537], ["N", 0.8333, 0.6667, 0.5537], ["N", 0.8333, 0.1667, 0.5537], ["Ga", 0.0, 0.5, 0.5101], ["Ga", 0.1667, 0.8333, 0.5101], ["Ga", 0.0, 0.0, 0.5101], ["Ga", 0.1667, 0.3333, 0.5101], ["Ga", 0.3333, 0.6667, 0.5101], ["Ga", 0.3333, 0.1667, 0.5101], ["Ga", 0.5, 0.5, 0.5101], ["Ga", 0.6667, 0.8333, 0.5101], ["Ga", 0.5, 0.0, 0.5101], ["Ga", 0.6667, 0.3333, 0.5101], ["Ga", 0.8333, 0.6667, 0.5101], ["Ga", 0.8333, 0.1667, 0.5101], ["N", 0.1667, 0.6667, 0.4958], ["N", 0.3333, 1.0, 0.4958], ["N", 0.1667, 0.1667, 0.4958], ["N", 0.3333, 0.5, 0.4958], ["N", 0.5, 0.8333, 0.4958], ["N", 0.5, 0.3333, 0.4958], ["N", 0.6667, 0.6667, 0.4958], ["N", 0.8333, 1.0, 0.4958], ["N", 0.6667, 0.1667, 0.4958], ["N", 0.8333, 0.5, 0.4958], ["N", 0.0, 0.8333, 0.4958], ["N", 1.0, 0.3333, 0.4958], ["Ga", 0.1667, 0.6667, 0.4521], ["Ga", 0.3333, 1.0, 0.4521], ["Ga", 0.1667, 0.1667, 0.4521], ["Ga", 0.3333, 0.5, 0.4521], ["Ga", 0.5, 0.8333, 0.4521], ["Ga", 0.5, 0.3333, 0.4521], ["Ga", 0.6667, 0.6667, 0.4521], ["Ga", 0.8333, 1.0, 0.4521], ["Ga", 0.6667, 0.1667, 0.4521], ["Ga", 0.8333, 0.5, 0.4521], ["Ga", 0.0, 0.8333, 0.4521], ["Ga", 1.0, 0.3333, 0.4521], ["N", 0.0, 0.5, 0.4379], ["N", 0.1667, 0.8333, 0.4379], ["N", 0.0, 0.0, 0.4379], ["N", 0.1667, 0.3333, 0.4379], ["N", 0.3333, 0.6667, 0.4379], ["N", 0.3333, 0.1667, 0.4379], ["N", 0.5, 0.5, 0.4379], ["N", 0.6667, 0.8333, 0.4379], ["N", 0.5, 0.0, 0.4379], ["N", 0.6667, 0.3333, 0.4379], ["N", 0.8333, 0.6667, 0.4379], ["N", 0.8333, 0.1667, 0.4379], ["Ga", 0.0, 0.5, 0.3942], ["Ga", 0.1667, 0.8333, 0.3942], ["Ga", 0.0, 0.0, 0.3942], ["Ga", 0.1667, 0.3333, 0.3942], ["Ga", 0.3333, 0.6667, 0.3942], ["Ga", 0.3333, 0.1667, 0.3942], ["Ga", 0.5, 0.5, 0.3942], ["Ga", 0.6667, 0.8333, 0.3942], ["Ga", 0.5, 0.0, 0.3942], ["Ga", 0.6667, 0.3333, 0.3942], ["Ga", 0.8333, 0.6667, 0.3942], ["Ga", 0.8333, 0.1667, 0.3942], ["N", 0.1667, 0.6667, 0.3799], ["N", 0.3333, 1.0, 0.3799], ["N", 0.1667, 0.1667, 0.3799], ["N", 0.3333, 0.5, 0.3799], ["N", 0.5, 0.8333, 0.3799], ["N", 0.5, 0.3333, 0.3799], ["N", 0.6667, 0.6667, 0.3799], ["N", 0.8333, 1.0, 0.3799], ["N", 0.6667, 0.1667, 0.3799], ["N", 0.8333, 0.5, 0.3799], ["N", 0.0, 0.8333, 0.3799], ["N", 1.0, 0.3333, 0.3799], ["H", 0.3333, 1.0, 0.3572], ["H", 0.1667, 0.1667, 0.3572], ["H", 0.3333, 0.5, 0.3572], ["H", 0.5, 0.8333, 0.3572], ["H", 0.6667, 0.6667, 0.3572], ["H", 0.6667, 0.1667, 0.3572], ["H", 0.8333, 0.5, 0.3572], ["H", 0.0, 0.8333, 0.3572], ["H", 1.0, 0.3333, 0.3572], ["Ga", 0.9988, 0.4988, 0.0011], ["Ga", 0.1706, 0.832, 0.9979], ["Ga", 0.0024, 0.0002, 0.0001], ["Ga", 0.1665, 0.3334, 0.002], ["Ga", 0.335, 0.6642, 0.0011], ["Ga", 0.3368, 0.1641, 0.0016], ["Ga", 0.5025, 0.4978, 0.0003], ["Ga", 0.6633, 0.8236, 0.9991], ["Ga", 0.4984, 0.9932, 0.9977], ["Ga", 0.667, 0.3312, 0.0005], ["Ga", 0.8317, 0.6632, 0.002], ["Ga", 0.8323, 0.1624, 0.9999], ["N", 0.1685, 0.6665, 0.0141], ["N", 0.3345, 0.996, 0.0144], ["N", 0.1685, 0.1673, 0.0144], ["N", 0.3341, 0.4971, 0.0142], ["N", 0.5007, 0.8298, 0.0143], ["N", 0.5009, 0.3316, 0.0151], ["N", 0.666, 0.6617, 0.0159], ["N", 0.8325, 0.994, 0.0135], ["N", 0.6653, 0.1613, 0.0131], ["N", 0.8322, 0.4973, 0.0158], ["N", 0.0033, 0.8334, 0.0128], ["N", 0.9992, 0.3306, 0.0147], ["Ga", 0.167, 0.6674, 0.0576], ["Ga", 0.3338, 0.9988, 0.0575], ["Ga", 0.1671, 0.1668, 0.0581], ["Ga", 0.3341, 0.5, 0.0581], ["Ga", 0.5005, 0.8336, 0.0575], ["Ga", 0.5006, 0.3336, 0.0581], ["Ga", 0.6664, 0.6662, 0.0584], ["Ga", 0.8328, 0.9986, 0.0573], ["Ga", 0.6658, 0.1654, 0.0572], ["Ga", 0.8327, 0.4995, 0.0584], ["Ga", 0.0011, 0.8335, 0.0573], ["Ga", 0.9994, 0.333, 0.0581], ["N", 0.0, 0.5, 0.0722], ["N", 0.1667, 0.8333, 0.0722], ["N", 0.0, 0.0, 0.0722], ["N", 0.1667, 0.3333, 0.0722], ["N", 0.3333, 0.6667, 0.0722], ["N", 0.3333, 0.1667, 0.0722], ["N", 0.5, 0.5, 0.0722], ["N", 0.6667, 0.8333, 0.0722], ["N", 0.5, 0.0, 0.0722], ["N", 0.6667, 0.3333, 0.0722], ["N", 0.8333, 0.6667, 0.0722], ["N", 0.8333, 0.1667, 0.0722], ["Ga", 0.0, 0.5, 0.1159], ["Ga", 0.1667, 0.8333, 0.1159], ["Ga", 0.0, 0.0, 0.1159], ["Ga", 0.1667, 0.3333, 0.1159], ["Ga", 0.3333, 0.6667, 0.1159], ["Ga", 0.3333, 0.1667, 0.1159], ["Ga", 0.5, 0.5, 0.1159], ["Ga", 0.6667, 0.8333, 0.1159], ["Ga", 0.5, 0.0, 0.1159], ["Ga", 0.6667, 0.3333, 0.1159], ["Ga", 0.8333, 0.6667, 0.1159], ["Ga", 0.8333, 0.1667, 0.1159], ["N", 0.1667, 0.6667, 0.1302], ["N", 0.3333, 1.0, 0.1302], ["N", 0.1667, 0.1667, 0.1302], ["N", 0.3333, 0.5, 0.1302], ["N", 0.5, 0.8333, 0.1302], ["N", 0.5, 0.3333, 0.1302], ["N", 0.6667, 0.6667, 0.1302], ["N", 0.8333, 1.0, 0.1302], ["N", 0.6667, 0.1667, 0.1302], ["N", 0.8333, 0.5, 0.1302], ["N", 0.0, 0.8333, 0.1302], ["N", 1.0, 0.3333, 0.1302], ["Ga", 0.1667, 0.6667, 0.1738], ["Ga", 0.3333, 1.0, 0.1738], ["Ga", 0.1667, 0.1667, 0.1738], ["Ga", 0.3333, 0.5, 0.1738], ["Ga", 0.5, 0.8333, 0.1738], ["Ga", 0.5, 0.3333, 0.1738], ["Ga", 0.6667, 0.6667, 0.1738], ["Ga", 0.8333, 1.0, 0.1738], ["Ga", 0.6667, 0.1667, 0.1738], ["Ga", 0.8333, 0.5, 0.1738], ["Ga", 0.0, 0.8333, 0.1738], ["Ga", 1.0, 0.3333, 0.1738], ["N", 0.0, 0.5, 0.1881], ["N", 0.1667, 0.8333, 0.1881], ["N", 0.0, 0.0, 0.1881], ["N", 0.1667, 0.3333, 0.1881], ["N", 0.3333, 0.6667, 0.1881], ["N", 0.3333, 0.1667, 0.1881], ["N", 0.5, 0.5, 0.1881], ["N", 0.6667, 0.8333, 0.1881], ["N", 0.5, 0.0, 0.1881], ["N", 0.6667, 0.3333, 0.1881], ["N", 0.8333, 0.6667, 0.1881], ["N", 0.8333, 0.1667, 0.1881], ["Ga", 0.0, 0.5, 0.2318], ["Ga", 0.1667, 0.8333, 0.2318], ["Ga", 0.0, 0.0, 0.2318], ["Ga", 0.1667, 0.3333, 0.2318], ["Ga", 0.3333, 0.6667, 0.2318], ["Ga", 0.3333, 0.1667, 0.2318], ["Ga", 0.5, 0.5, 0.2318], ["Ga", 0.6667, 0.8333, 0.2318], ["Ga", 0.5, 0.0, 0.2318], ["Ga", 0.6667, 0.3333, 0.2318], ["Ga", 0.8333, 0.6667, 0.2318], ["Ga", 0.8333, 0.1667, 0.2318], ["N", 0.1667, 0.6667, 0.2461], ["N", 0.3333, 1.0, 0.2461], ["N", 0.1667, 0.1667, 0.2461], ["N", 0.3333, 0.5, 0.2461], ["N", 0.5, 0.8333, 0.2461], ["N", 0.5, 0.3333, 0.2461], ["N", 0.6667, 0.6667, 0.2461], ["N", 0.8333, 1.0, 0.2461], ["N", 0.6667, 0.1667, 0.2461], ["N", 0.8333, 0.5, 0.2461], ["N", 0.0, 0.8333, 0.2461], ["N", 1.0, 0.3333, 0.2461], ["H", 0.3333, 1.0, 0.2688], ["H", 0.1667, 0.1667, 0.2688], ["H", 0.3333, 0.5, 0.2688], ["H", 0.5, 0.8333, 0.2688], ["H", 0.6667, 0.6667, 0.2688], ["H", 0.6667, 0.1667, 0.2688], ["H", 0.8333, 0.5, 0.2688], ["H", 0.0, 0.8333, 0.2688], ["H", 1.0, 0.3333, 0.2688], ["O", 0.9554, 0.985, 0.6652], ["O", 0.768, 0.9204, 0.7615], ["O", 0.3231, 0.4566, 0.9069], ["O", 0.9477, 0.4513, 0.718], ["O", 0.8517, 0.1558, 0.9591], ["O", 0.7505, 0.7584, 0.9106], ["Ge", 0.6274, 0.2131, 0.7033], ["O", 0.839, 0.3599, 0.905], ["O", 0.868, 0.3512, 0.8057], ["O", 0.0432, 0.0451, 0.958], ["Ge", 0.8782, 0.1016, 0.8739], ["O", 0.0501, 0.1547, 0.8504], ["Hf", 0.5999, 0.4381, 0.758], ["O", 0.8358, 0.9302, 0.8609], ["O", 0.7123, 0.0719, 0.8878], ["Hf", 0.9658, 0.9697, 0.8222], ["Ge", 0.3159, 0.0302, 0.6844], ["O", 0.4531, 0.1638, 0.7071], ["Ge", 0.6905, 0.2199, 0.886], ["Hf", 0.3675, 0.6107, 0.8701], ["Hf", 0.8385, 0.5025, 0.9358], ["O", 0.5418, 0.2519, 0.794], ["O", 0.3932, 0.6236, 0.778], ["O", 0.6495, 0.6461, 0.7544], ["O", 0.0552, 0.8686, 0.8451], ["O", 0.1581, 0.8933, 0.6625], ["O", 0.3014, 0.6492, 0.6678], ["O", 0.3274, 0.035, 0.7631], ["O", 0.5246, 0.7236, 0.7165], ["Hf", 0.1445, 0.4854, 0.6954], ["O", 0.0521, 0.9475, 0.9014], ["O", 0.187, 0.8483, 0.9563], ["O", 0.0042, 0.5231, 0.6667], ["O", 0.0124, 0.1864, 0.9049], ["O", 0.245, 0.6385, 0.7222], ["O", 0.905, 0.2687, 0.8584], ["Hf", 0.3484, 0.8181, 0.9302], ["Hf", 0.7718, 0.4477, 0.8251], ["Hf", 0.3046, 0.7231, 0.8055], ["O", 0.8281, 0.833, 0.713], ["O", 0.3487, 0.1616, 0.961], ["O", 0.1882, 0.7493, 0.7753], ["Ge", 0.871, 0.112, 0.7636], ["O", 0.9515, 0.6372, 0.9019], ["Hf", 0.032, 0.3173, 0.82], ["O", 0.1669, 0.5095, 0.8023], ["O", 0.7631, 0.6205, 0.8529], ["O", 0.6616, 0.8347, 0.6683], ["Hf", 0.1986, 0.0084, 0.9303], ["Hf", 0.8603, 0.796, 0.7596], ["O", 0.2916, 0.1442, 0.8467], ["Ge", 0.2034, 0.8729, 0.7496], ["O", 0.3504, 0.1849, 0.6611], ["Hf", 0.2445, 0.4245, 0.7685], ["O", 0.514, 0.8786, 0.7965], ["O", 0.6656, 0.2908, 0.853], ["Ge", 0.6556, 0.6541, 0.8297], ["Ge", 0.6625, 0.6486, 0.9411], ["O", 0.659, 0.0762, 0.7], ["O", 0.5949, 0.4913, 0.8105], ["Hf", 0.0174, 0.8873, 0.6931], ["Hf", 0.4972, 0.0493, 0.7817], ["O", 0.636, 0.7732, 0.9604], ["Hf", 0.2279, 0.2721, 0.8758], ["Hf", 0.3944, 0.306, 0.8149], ["Hf", 0.5584, 0.7909, 0.7607], ["O", 0.9565, 0.546, 0.845], ["Hf", 0.8953, 0.7706, 0.8845], ["O", 0.3009, 0.203, 0.9087], ["O", 0.2913, 0.9272, 0.9001], ["O", 0.0206, 0.9442, 0.7819], ["O", 0.1581, 0.5692, 0.9123], ["O", 0.1614, 0.4299, 0.8614], ["O", 0.9236, 0.1171, 0.7261], ["O", 0.2668, 0.8816, 0.7117], ["O", 0.2761, 0.7102, 0.8502], ["O", 0.5034, 0.5029, 0.6675], ["O", 0.787, 0.783, 0.8067], ["Ge", 0.2377, 0.4974, 0.9347], ["O", 0.673, 0.3094, 0.737], ["O", 0.189, 0.0776, 0.7038], ["O", 0.8112, 0.6499, 0.9609], ["O", 0.9797, 0.504, 0.9616], ["O", 0.6645, 0.3405, 0.9597], ["O", 0.2265, 0.384, 0.7227], ["O", 0.0307, 0.8093, 0.7356], ["O", 0.2001, 0.3562, 0.6675], ["O", 0.4803, 0.9075, 0.7428], ["O", 0.8829, 0.1866, 0.6643], ["O", 0.862, 0.6681, 0.6684], ["Hf", 0.8571, 0.3698, 0.7612], ["O", 0.4354, 0.7466, 0.9027], ["Hf", 0.2554, 0.9504, 0.8548], ["Hf", 0.3287, 0.3128, 0.6946], ["O", 0.3886, 0.4123, 0.8522], ["O", 0.5286, 0.6898, 0.8414], ["O", 0.014, 0.3121, 0.7664], ["O", 0.4253, 0.9609, 0.6666], ["O", 0.7714, 0.563, 0.7172], ["Hf", 0.403, 0.8049, 0.7016], ["Ge", 0.8615, 0.5139, 0.6906], ["Ge", 0.9972, 0.1666, 0.9437], ["O", 0.6518, 0.496, 0.9168], ["O", 0.5481, 0.1941, 0.9071], ["O", 0.3139, 0.6409, 0.9593], ["O", 0.4771, 0.9506, 0.9581], ["O", 0.8014, 0.5113, 0.7778], ["O", 0.5018, 0.4358, 0.7185], ["Hf", 0.4977, 0.3101, 0.932], ["O", 0.1473, 0.3378, 0.9571], ["O", 0.2029, 0.2922, 0.8044], ["O", 0.357, 0.9521, 0.8188], ["O", 0.3991, 0.3704, 0.771], ["Hf", 0.0114, 0.479, 0.8787], ["Hf", 0.638, 0.638, 0.7004], ["Hf", 0.8103, 0.0246, 0.6902], ["O", 0.5047, 0.4901, 0.9588], ["O", 0.9127, 0.109, 0.8024], ["O", 0.7104, 0.3494, 0.6735], ["O", 0.731, 0.1511, 0.7657]]}, "definitions": "The barrier for holes is the channel's valence edge less the insulator's, and that for electrons is the insulator's conduction edge less the channel's. By our own rule, the glass's valence edge passes over one filled level for every 20 anions, which in oxides usually puts it 0.2 to 0.7 eV under the highest, and with nitrogen can put it further. Its conduction edge passes over up to as many empty levels that are spread over fewer than ten atoms.", "run_times": ["r²SCAN and HSE06 on the channel's crystal (4 atoms): 11 s on 16 vCPUs (Intel Xeon).", "melt, quench and vibrations of the glass with PET-MAD, 6 runs (102 atoms): 838 to 933 s each on 4 vCPUs (Intel Xeon).", "r²SCAN relaxation of the glass in the DFT code, 6 runs (102 atoms): 213 to 309 s each on 16 vCPUs (AMD EPYC).", "levels of the glass in the DFT code, once with HSE06 and twice with dielectric-dependent PBE0, 6 runs (102 atoms): 456 to 827 s each on 16 vCPUs (AMD EPYC, Intel Xeon).", "melt and quench of the insulator on the channel with PET-MAD, 10 runs (288 atoms): 649 to 4,787 s each on 16 vCPUs (AMD EPYC, Intel Xeon).", "r²SCAN relaxation of the stack in the DFT code, 10 runs (378 atoms): 371 to 829 s each on 16 vCPUs (AMD EPYC, Intel Xeon)."]}